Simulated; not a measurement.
{"formula": "MgPdZnGa2", "space_group": "P2_1/m", "property": "relaxed structure and formation energy", "method": {"name": "r²SCAN", "program": "dft", "known_error": "On alloys and other crystals with few anions or none in our tests, it missed measured formation enthalpies by 0.05 eV per atom and volumes by 1.5% on average. Its competing phases and elements may have used any of our builds. Put on one zero, their energies agreed within 0.13 meV per atom in nine of ten, but about one magnetic run in fifty ended in another state."}, "notes": ["The hull is built from a list of measured and predicted phases of these elements, in the same method. Most of those were relaxed by a learned potential and then loosely by DFT, which in a few left the potential's cell as it was.", "In our tests the cohesive energies of 22 transition metals missed by 0.4 eV per atom on average, and a compound carries its elements' errors in proportion.", "The states at the Fermi level are averaged over about 0.1 eV.", "A label such as Ga1 counts that element's sites, in the structure's order.", "Our list of phases has no other structure of this formula, so none was compared."], "structure": {"cell": {"a": 4.951, "b": 4.349, "c": 8.082, "beta": 104.84}, "sites": [["Mg", "2e", -0.0095, 0.25, 0.2333], ["Pd", "2e", 0.8082, 0.25, 0.8843], ["Zn", "2e", 0.8616, 0.25, 0.5467], ["Ga", "2e", 0.3406, 0.25, 0.9716], ["Ga", "2e", 0.3968, 0.25, 0.6254]], "relaxed_in": "r²SCAN", "before_relaxation": {"source": "a calculated one from the Alexandria database", "space_group": "P2_1/m", "cell": {"a": 5.045, "b": 4.433, "c": 8.077, "beta": 105.14}, "sites": [["Mg", "2e", 0.0028, 0.25, 0.2364], ["Pd", "2e", 0.8076, 0.25, 0.8862], ["Zn", "2e", 0.8612, 0.25, 0.5465], ["Ga", "2e", 0.3373, 0.25, 0.9688], ["Ga", "2e", 0.3962, 0.25, 0.6215]]}}, "values": {"formation_energy_eV_per_atom": -0.35, "energy_above_hull_meV_per_atom": 41, "cohesive_energy_eV_per_atom": 2.94, "band_gap_eV": 0.0, "states_at_fermi_level_per_eV_per_atom": 0.22, "unenhanced_sommerfeld_coefficient_mJ_per_K2_per_mol_of_atoms": 0.53, "density_g_per_cm3": 6.62, "volume_Å3_per_atom": 16.82, "magnetic_order": "none", "dimensions_of_bonding": 3, "is_polar": false, "nearest_neighbours_Å": {"Pd–Ga": 2.52, "Zn–Ga": 2.54, "Mg–Pd": 2.67}, "neighbours": {"Mg": "3 Pd (2 at 2.67 and 1 at 2.73 Å), 3 Zn (1 at 2.77 and 2 at 2.79 Å) and 7 Ga at 2.96 to 3.37 Å", "Pd": "5 Ga at 2.52 to 2.66 Å, 3 Mg (2 at 2.67 and 1 at 2.73 Å) and 1 Zn at 2.81 Å", "Zn": "4 Ga (1 at 2.54, 1 at 2.56 and 2 at 2.72 Å), 3 Mg (1 at 2.77 and 2 at 2.79 Å), 2 Zn at 2.78 Å and 1 Pd at 2.81 Å", "Ga1": "4 Pd (1 at 2.55, 1 at 2.59 and 2 at 2.66 Å), 3 Ga (2 at 2.66 and 1 at 2.88 Å) and 4 Mg (2 at 2.96, 1 at 3.06 and 1 at 3.37 Å)", "Ga2": "1 Pd at 2.52 Å, 4 Zn (1 at 2.54, 1 at 2.56 and 2 at 2.72 Å), 1 Ga at 2.88 Å and 3 Mg at 3.29 Å"}, "shortest_distances_of_other_pairs_Å": {"Pd–Pd": 3.16}, "lowest_mixture_of_other_formulas": [{"formula": "MgPdGa2", "space_group": "Cmcm", "share_of_atoms": 0.648, "formation_energy_eV_per_atom": -0.476, "structure_is_from": "OQMD"}, {"formula": "Pd2Zn11", "space_group": "I-43m", "share_of_atoms": 0.223, "formation_energy_eV_per_atom": -0.261, "structure_is_by_analogy": true}, {"formula": "Mg2Ga5", "space_group": "I4/mmm", "share_of_atoms": 0.107, "formation_energy_eV_per_atom": -0.137, "structure_is_from": "the Materials Project"}, {"formula": "Mg2PdZn3", "space_group": "R-3m", "share_of_atoms": 0.023, "formation_energy_eV_per_atom": -0.409, "structure_is_from": "Alexandria"}], "energy_above_that_mixture_meV_per_atom": 41}, "notes_on_the_results": {"notes": ["DFT reaches this structure both by itself and after a learned potential has taken the relaxation's first steps. No distortion of lower symmetry was looked for, except any that an order of spins or orbitals brings, so the crystal may be unstable against one.", "The formation energy is relative to hcp Mg, fcc Pd (ferromagnetic in r²SCAN, unlike the real metal; the moments lower that metal by about 10 meV per Pd atom), hcp Zn and α-Ga.", "No lower state came from starting with parallel spins.", "Its electrons could fill whole bands, but these overlap the next by at least 1.80 eV."]}, "run_times": {"relaxation_and_ground_state": ["The learned potential PET-MAD, first guess at the structure, which DFT may not use (10 atoms): 11 s on 4 vCPUs (AMD EPYC).", "r²SCAN single point, 3 runs (10 atoms): from 13 s (60 k-points, spin-polarised) to 17 s (192 k-points, light settings) on 4 vCPUs (AMD EPYC), summing to 44 s.", "r²SCAN single point, 3 runs (10 atoms): from 9 s (192 k-points, spin-polarised, light settings) to 15 s (528 k-points) on 16 vCPUs (AMD EPYC), summing to 36 s.", "r²SCAN relaxation, 3 runs (10 atoms): from 9 s (90 k-points, 5 steps) to 20 s (252 k-points, 8 steps) on 16 vCPUs (AMD EPYC), summing to 45 s.", "r²SCAN single point with band energies (10 atoms, 270 k-points, bands at 387 k-points): 13 s on 16 vCPUs (AMD EPYC).", "Together these used 29 vCPU-minutes."]}}